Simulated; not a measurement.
{"series": "Ni(CH2CHCH2)(Cp)* → Ni(CH2CCH2)(Cp)* + H* (Cp is cyclopentadienyl, C5H5) on δ-Ni₂Si(100)", "what_changes": "the layer that covers the face", "about": "These values are gathered from the members' own records, and the series may have further members that aren't given here. A pair of members is compared in the methods that have both. The methods disagree on it if two put it in opposite orders, each by more than any stated margin, and it's otherwise too close to tell if one is within that margin. Signs are counted likewise. A percentage is null where the mean size is within the margin. Agreement between methods doesn't show that they're right.", "quantities": [{"quantity": "the top above the free molecule, in eV", "methods_and_checks": ["Plane-wave PAW DFT. rev-vdW-DF2 made the structures and vibrations, from starts that learned potentials proposed, and r²SCAN+rVV10, optB88-vdW and RPBE are single points on those structures. optB88-vdW is close kin to rev-vdW-DF2, so their agreement shows little. RPBE has no dispersion, so it binds large fragments too weakly, to the slab and to each other. A star marks what is adsorbed. Energies are electronic, with no zero-point energy unless they say so. PET-MAD ran with D3 dispersion. A covered cell keeps its whole layer, and no barrier to getting through that is counted. Against 15 barriers of small molecules on Ru, Rh, Ir and NiAl, derived from measurements (three are those of functionals that match molecular beams, one of them RPBE), the mean absolute error was 0.41 eV (46% of the mean size) in rev-vdW-DF2, 0.50 (55%) in r²SCAN+rVV10, 0.35 (39%) in optB88-vdW and 0.16 (18%) in RPBE. On average rev-vdW-DF2 put the 7 from the gas 0.56 eV (77%) too low, the 5 splittings on the surface 0.29 eV (31%) too low and the 3 recombinations 0.28 eV (22%) too high. In rev-vdW-DF2, 29 differences between them of over 0.2 eV (0.87 on average) were 58% off, and 86% had the right sign. So rev-vdW-DF2 missed our pass mark (0.2 eV and 25%, with differences under 50% off and 85% right in sign). RPBE met it. Trends between faces are barely tested. No measured case had a halogen, a precursor or a large ligand, or was on Mo or a silicide. That check is of clean faces. Among spectators only two values were checked, water's binding among O on Ru and CO's barrier to burning among O on Rh (with 0.44 of a layer, against the measured 0.5), and the mean absolute error was 0.18 eV (20% of the mean size) in rev-vdW-DF2, 0.33 (37%) in r²SCAN+rVV10, 0.18 (21%) in optB88-vdW and 0.27 (30%) in RPBE. These are too few for a pass."], "members": [{"member": "none", "rev-vdW-DF2": -1.75, "r²SCAN+rVV10": -2.04, "optB88-vdW": -1.45, "RPBE": 0.39}, {"member": "CH2CHCH2*, 2 in the cell, or 1.9 a nm²", "note": "Its own record lists doubts. ", "rev-vdW-DF2": -0.83, "r²SCAN+rVV10": -1.07, "optB88-vdW": -0.69, "RPBE": 1.94}, {"member": "N(CH3)2*, 3 in the cell, or 2.9 a nm²", "note": "Its own record lists doubts. ", "rev-vdW-DF2": -0.23, "r²SCAN+rVV10": -0.56, "optB88-vdW": 0.0, "RPBE": 2.77}, {"member": "Cl*, 4 in the cell, or 3.8 a nm²", "note": "Its own record lists doubts. ", "r²SCAN+rVV10": -1.3, "optB88-vdW": -0.87, "RPBE": 1.57}, {"member": "CH3*, 6 in the cell, or 5.7 a nm²", "note": "Its own record lists doubts. ", "rev-vdW-DF2": 0.18, "r²SCAN+rVV10": 0.04, "optB88-vdW": -0.01, "RPBE": 1.53}, {"member": "H*, 8 in the cell, or 7.6 a nm²", "note": "On the lowest proposed path DFT couldn't converge this step's saddle, so the barrier is only an estimate, which may be too high or too low. Its own record lists doubts. ", "rev-vdW-DF2": -0.93, "r²SCAN+rVV10": -1.24, "optB88-vdW": -0.79, "RPBE": 1.31}, {"member": "Si*, 14 in the cell, or 13.4 a nm²", "note": "Its own record lists doubts.", "rev-vdW-DF2": 0.2, "r²SCAN+rVV10": 0.07, "optB88-vdW": 0.21, "RPBE": 1.45}, {"member": "Ni*, 24 in the cell, or 22.9 a nm²", "note": "Its own record lists doubts.", "rev-vdW-DF2": -2.92, "r²SCAN+rVV10": -3.01, "optB88-vdW": -2.73, "RPBE": -0.5}]}]}